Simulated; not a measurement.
{"formula": "Fr6BaF8", "space_group": "Fm-3m", "property": "spin–orbit splittings at the band edges", "method": {"name": "r²SCAN with spin–orbit coupling", "program": "dft", "known_error": "In our tests on 11 semiconductors with no atom heavier than tellurium, r²SCAN's split-off energies were typically 5% under the measured ones (in Carrier and Wei, arXiv:cond-mat/0403409), while its gaps are usually too narrow, and its spin splittings have had only one test against measurement (Sakano et al., arXiv:1205.3005)."}, "notes": ["The bands, and so the gap, were made self-consistent with spin–orbit coupling, with no atom moved.", "The crystal has an inversion, which with time reversal keeps every level twofold, so no band's spins are split.", "The remaining notes are on the crystal's structure and ground state.", "Nearly all the compounds of Fr from which the hull is built are copies of like elements' compounds, so a missing competing phase is likelier than usual.", "The gap of a halide in r²SCAN is typically 25 to 35% too narrow, by our tests.", "With spin–orbit coupling a gap in r²SCAN is usually too narrow, so it needn't be nearer the real one than the gap without."], "caution": "Some of these results are doubtful; see the notes after them.", "structure": {"cell": {"a": 12.275}, "sites": [["Fr", "24d", 0, 0.25, 0.25], ["Ba", "4a", 0, 0, 0], ["F", "8c", 0.25, 0.25, 0.25], ["F", "24e", 0.2107, 0, 0]], "relaxed_in": "r²SCAN", "starting_structure": "a guess, made by putting other elements into another crystal's structure, with its cell estimated from like compounds, by learned potentials and a fit to DFT's volumes"}, "values": {"r²SCAN_gap_without_the_coupling_eV": 5.26, "r²SCAN_gap_with_the_coupling_eV": 5.06, "valence_top_at": "Γ", "conduction_bottom_at": "Γ", "valence_spin_splitting_meV": 0, "valence_spin_splitting_coefficient_α_eV_Å": 0, "conduction_spin_splitting_meV": 0, "conduction_spin_splitting_coefficient_α_eV_Å": 0}, "ground_state": {"method": "r²SCAN", "program": "dft", "energy_above_hull_meV_per_atom": 32, "magnetic_order": "none"}, "notes_on_the_results": {"notes": ["Without the coupling, the valence edge at Γ is a threefold level. With it, the second pair of levels there lies 86 meV lower than the first, and the third 86 meV lower. The closest fit to one threefold level has a split-off energy of 86 meV, with the reverse of the coupling's sign in p orbitals. That doesn't count as a value, since without the coupling another level lies only 284 meV beyond it, and may be among those pairs.", "Without the coupling, the conduction edge isn't a threefold level that lies clear of the other bands, so it gets no split-off energy."]}, "run_times": {"this_property": ["r²SCAN+SOC single point with band energies (15 atoms, 3×3×3 k-mesh, with a search for the band edges over many further k-points): 4.8 min on 16 vCPUs (Intel Xeon)."]}}